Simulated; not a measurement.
{"formula": "KNaLaNbO5", "space_group": "P4/nmm", "property": "point defect", "of": {"defect": "F on O's site", "site": ["O", "8j", 0.0216, 0.0216, 0.6762]}, "method": {"name": "HSE06 supercell at one k-point, with the atoms held where r²SCAN left them after a search in PBEsol, and corrected for its size", "program": "VASP 6.6.1, with our DFT code for the band gap and the permittivities, and pydefect 0.10.1 for the correction"}, "notes": ["Charges from +1 to −1 were calculated, in a supercell of 72 atoms whose images lie 11.6 Å apart. There, at one mean-value k-point, away from Γ, VASP relaxed twelve defect structures with PBEsol, and then, with r²SCAN, the best at each charge that the defect held. A relaxation stops, often at its first step in the second functional, once it is predicted to gain under 4 meV more in the first or 8 meV in the second, and that gain is counted. One that runs out of steps may have up to 50 meV left. The size correction (after Kumagai and Oba) uses a static permittivity of 13.7 to 13.9 by axis. Of two sites it is on the one that is lowest at a charge of +1, by 1.06 eV in PBEsol. Its other charges were started only there, and on another site its levels may differ.", "Only the nearest neighbours are listed, so longer bonds may be left out.", "In such a compound of Nb, HSE06's gap may be too wide as well as too narrow, and the levels' depths err with it.", "The remaining notes are on the crystal's structure and ground state.", "In a wide-gap oxide of Ti, V, Nb, Ta, Mo or W, the gap in r²SCAN is typically 0 to 15% below the measured edge of absorption, by our tests."], "caution": "Some of these results are doubtful; see the notes after them.", "values": {"host_band_gap_eV": 5.07, "stable_charges": null, "transition_levels": [{"charges": "+1/0", "above_valence_band_eV": null, "below_conduction_band_eV": null}, {"charges": "0/-1", "above_valence_band_eV": null, "below_conduction_band_eV": null}]}, "structure": {"origin_choice": 2, "cell": {"a": 5.796, "c": 8.271}, "sites": [["K", "2a", 0.75, 0.25, 0], ["Na", "2c", 0.25, 0.25, 0.2413], ["La", "2b", 0.75, 0.25, 0.5], ["Nb", "2c", 0.25, 0.25, 0.747], ["O", "2c", 0.25, 0.25, 0.9686], ["O", "8j", 0.0216, 0.0216, 0.6762]], "relaxed_in": "r²SCAN", "starting_structure": "a measured one from the Crystallography Open Database"}, "ground_state": {"method": "r²SCAN", "program": "our DFT code", "energy_above_hull_meV_per_atom": 0, "magnetic_order": "none"}, "notes_on_the_results": {"notes": ["VASP then ran HSE06 on three of the defect's structures and on the perfect cell, with the atoms held. Those are the states that were stable in r²SCAN or might become so, and the hybrid hasn't tested any other charge. The valence-band top is the perfect cell's highest level, moved by r²SCAN's step from its k-point to the true top, and the gap of 5.1 eV is HSE06's by our DFT code.", "As the Fermi level rises through the gap, the defect's charge seems to go from +1 to 0, then −1. (+1/0) isn't settled: at a charge of 0, the study in r²SCAN, with self-interaction taken out, traps its electron, and the hybrid binds it less than that study does, and by under 0.6 eV if at all, on a structure from that study. Whatever that state's energy, the charges +1 and −1 cross 4.78 eV above the valence-band top and 0.28 eV below the conduction-band bottom, so the donor level is at least that deep. (0/−1) isn't settled: at a charge of 0, the study in r²SCAN, with self-interaction taken out, traps its electron, and the hybrid binds it less than that study does, and by under 0.6 eV if at all, on a structure from that study. The charge of −1 may not be stable at all, since the state at a charge of 0 may lie lower.", "Counting from the valence-band top, the study from r²SCAN's energies, in the same gap, has (+1/0) at 3.80 eV. That study's energy at a charge of 0 isn't plain r²SCAN's, whose self-interaction tends to spread a carrier. The trapped electron's energy is taken from its orbital, as calculated in the same structure without that carrier.", "At a charge of +1, it has 1 Na at 2.19 Å, 1 Nb at 2.22 Å, 2 O at 2.65 Å and 2 La at 2.78 Å, where O had 1 Nb at 1.96 Å, 1 Na at 2.33 Å, 2 La at 2.52 Å and 2 O at 2.65 Å, and lies 0.3 Å off the site. At a charge of −1, it has 1 Na at 2.14 Å, 1 Nb at 2.30 Å, 2 La at 2.72 Å and 2 K at 2.87 Å, where O had 1 Nb at 1.96 Å, 1 Na at 2.33 Å and 2 La at 2.52 Å, and lies 0.5 Å off the site.", "With self-interaction taken out, the study in r²SCAN traps an electron 1.26 eV from the conduction-band bottom, at a charge of 0. Methods can differ by half an eV or more on such a carrier, even on one structure.", "Much of the conduction-band bottom lies on La, whose 4f levels r²SCAN misplaces, so the defect's levels are less sure than usual.", "These further numbers aren't settled. A state at a charge of 0 isn't counted, since a carrier is bound less than in r²SCAN with its self-interaction taken out. If it is counted, then by HSE06's own states, at +1, 0 and −1, (+1/0) lies 0.52 eV below the conduction-band bottom, and (0/−1) lies 0.05 eV below the conduction-band bottom.", "No starting structure put a second electron into the first one's distortion, so a state with two may lie lower than any here, which would deepen its level or add one."], "on_the_method": {"known_error": "Twenty donors' levels were 0.13 eV from measured ones on average, but the eight deeper than 0.1 eV were 0.3 off and the worst 1.2."}}, "run_times": {"this_property": ["Our DFT code, r²SCAN single point (18 atoms, 36 k-points): 7 s on 4 vCPUs (Intel Xeon 6975P-C).", "Our DFT code, HSE06 single point (18 atoms, 32 k-points): 42 s on 16 vCPUs (AMD EPYC).", "Our DFT code, r²SCAN single point with band energies (18 atoms, 64 k-points, bands at 4 k-points): 12 s on 4 vCPUs (AMD EPYC).", "Our DFT code, r²SCAN DFPT Γ-point phonons, permittivity and Born charges with their ground state (18 atoms, 36 k-points, further k-points of its own for the field's response): 37 s on 16 vCPUs (AMD EPYC).", "pydefect, finite-size charge corrections, 17 runs: 2 to 3 s each on 4 vCPUs, summing to 40 s.", "Its runs, timed or not, include those on the perfect crystal, and the semilocal search for the defect's structures."]}}